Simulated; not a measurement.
{"title": "A matched pair for the selective deposition of Mo: MoOF₄, with SiMe₂(NMe₂)₂ as the inhibitor, on W(110) and on Si₃N₄", "precursor": "MoOF₄ [tetrafluorooxomolybdenum]", "inhibitor": "SiMe₂(NMe₂)₂ [bis(dimethylamino)dimethylsilane]", "co-reactant": "H₂ [hydrogen]", "series": ["Selective deposition: each precursor, after SiMe₂(NMe₂)₂ [bis(dimethylamino)dimethylsilane], on two surfaces. The first is bare W(110), and the second is amorphous Si₃N₄ with 4.3 NH₂ and 4.3 NH per nm²", "Selective deposition: MoOF₄ [tetrafluorooxomolybdenum], after each inhibitor, on two surfaces. The first is bare W(110), and the second is amorphous Si₃N₄ with 4.3 NH₂ and 4.3 NH per nm²"], "method": "Plane-wave PAW DFT, on periodic slabs. Learned potentials quenched any glass and proposed the poses and paths, and r²SCAN+rVV10 refined the lowest, so it gives the structures, bond lengths and charges. The other functionals' energies are single points on those structures, with hybrids only where the slab has a gap. A lower pose or path may exist, and only a few sorts of first reaction were searched. On a layer those were up to three sorts at what is left of the surface, and one attack on the inhibitor.", "known_errors": "Such calculations failed our test of whether they predict a measured selectivity. A kinetic rule, which we fixed beforehand, turned their energies into a call of growth on one surface, on the other, or with no selectivity. It was right for 22 of 50 published cases (44%), where always saying “no selectivity” is right for 25. Of the 25 selective cases it got 6 and had 3 backwards, and it called 9 of the other 25 selective. Where all the functionals agreed it was right for 19 of 38. On 24 further cases it got 11, as does that same guess. This tests the slabs, the energies and that rule together, and says nothing of any one energy's accuracy. The simpler comparisons of rates that are given here weren't tested themselves, and neither they nor the methods' agreement should be read as a forecast of whether or where a film grows. Each surface is one small, ideal patch, which is taken to stay as it is. A rate is that of the most reactive site that was found, however scarce, so a face with few such sites can seem as reactive as one with many. Steps, grain boundaries, dirt, later reactions, the precursor's decomposition in the gas and the growth of nuclei are left out, so a ratio of first steps' rates isn't a film's selectivity. This method's transition states missed our check against measurements: r²SCAN+rVV10 put 18 of 19, mostly of small molecules on silicon and metals, lower against the gas than experiments do, and was off by 0.38 eV on average (76% of their mean size, or 3.7 decades in a rate at 250 °C), and rev-vdW-DF2 by 0.30 eV (59%). A second check judged r²SCAN+rVV10's mean errors by pass marks that we fixed beforehand. Its measurements are mostly of small molecules, and its desorptions mostly of weakly bound ones, near 200 K. The 55 free-energy barriers to desorption from metals were 22% off, mostly too high, which passes, but is no better than guessing one value for all (rev-vdW-DF2 was 30% off, mostly too low, and misses). Without Au and Ag r²SCAN+rVV10's error is 32%, which would miss. The 31 on bare oxides and graphite were 18% off, which passes (rev-vdW-DF2 was 29% off, and misses). The 20 prefactors of desorption were 1.5 decades off, mostly too high, which only just passes, but is no better than guessing one value for all. The 16 free-energy barriers to a first reaction on metals were 26% off, mostly too low, which misses (rev-vdW-DF2 was 26% off, mostly too low, and misses). The 14 free-energy barriers to a layer's decomposition on metals were 51% off, mostly too high, which misses, and is no better than guessing one value for all (rev-vdW-DF2 was 50% off, and misses). The worst was four times too high, in a perfect layer that left its fragments no free site, and 3 more layers gave no value. The 10 chances that a precursor reacts at a collision were 4.2 decades off, too high in 8, which misses, and is no better than guessing one value for all (rev-vdW-DF2 was 4.0 decades off, too high in 8, and misses). About half of those references are our estimates from the dose that saturates a face, whereas the calculation is for its best site. The 12 chances that H₂ or CH₄ reacts at a collision with a metal were 1.6 decades off, too high in 12, which passes (rev-vdW-DF2 was 1.0 decades off, too high in 10, and passes). The 43 full layers' densities were 27% off, which misses. On metals the outcome was right for 42 of 43 molecules that react on heating, and 18 of 27 that leave whole, which misses. Another 5 of its slowest cases hadn't ended. No rate was checked for a precursor of Mo, Ru or Hf, on a native oxide, or for any precursor on a layer. The Si₃N₄ slab isn't in its lowest form. The values here count from the slab as it was prepared, unless they say otherwise.", "definitions": "Energies are electronic ones, in eV, with no zero-point term. A binding energy, a top and a reaction energy count from the surface and the molecule apart, and are negative where they lie lower. A reaction's top is its highest saddle, or what stands in for one, and its products may lie higher still. Its barrier is that top above the whole molecule's bound state, as it's given. No barrier was searched between that state and the gas or a path's start, so the desorption barrier is taken as the binding's size. A reaction's values are those of the site where its path was followed, and its product may lie lower at another. A table of the fastest reaction's rates takes each method's own fastest at each temperature. But on a layer each reaction's way in from the gas was followed too, and gives the top where it's the harder step. A layer's loss counts from the intact layer, with any co-reactant apart. It's that of one of the better-held molecules, so a weaker one may go sooner, and the last ones later. A method that has no value for it is given r²SCAN+rVV10's in the fates. Those and the uptakes are a freshly dosed layer's, before any co-reactant. A star marks what is bound to the surface, and ·H a molecule or ligand that has taken up a hydrogen.", "rates": {"about": "Rates are by transition-state theory, from each named method's energies on r²SCAN+rVV10's structures, with a value for each temperature. The spread is the range of the methods' logarithms. rev-vdW-DF2 and optB88-vdW are close kin, so their agreement shows little. Gases are ideal, with their translation, rigid rotation, symmetry number and spin. Calculated vibrations are r²SCAN+rVV10's harmonic ones, of the whole molecule and of the surface's light atoms that it engages. A small imaginary one counts as real, and any under 50 cm⁻¹ is raised to that. Vibrations from the clean face are r²SCAN+rVV10's harmonic ones for the same sort of state without the inhibitor, so they leave out any entropy that crowding takes. Estimated vibrations come from a rule of ours, which turns a gas's rigid motions into soft vibrations and is fitted to calculated ones, so their prefactors are only typical ones. On 919 calculated states, most of them outside that fit, it misses the free energy's thermal part by 12% on average (about 13-fold in a rate at 280 °C), and by far more with bulky ligands, so it's shifted to match a like calculated state where there is one. Every site is taken to cover 0.2 nm², to match the calculated one, to ignore its neighbours and to trap each molecule that strikes it while it's empty. Desorption follows from that by detailed balance. “At once” marks a constant over kT/h, about 10¹³ s⁻¹, where this theory fails and no spread is given. A reaction's rate is how fast an unreacted site is converted for good, if that were its only reaction. A product can fall back until its by-product leaves, or until a further step uses it up, which is assumed to take a second. Only the time that a site spends unreacted is counted, so a rate can exceed that step's. A layer's group that leaves as a molecule counts as lost only once it's in the gas. An H atom that splits off an arriving molecule on a metal is assumed not to return. The rate includes the wait for a molecule, so it can't exceed the collisions, and methods that all reach that limit may still differ on the barrier. Tunnelling, other conformers and a weakly bound molecule's free gliding are left out, so the spread isn't the whole error. These are single steps on an ideal face, and not rates of growth.", "celsius": [250, 400, 550], "pressures_Pa": {"precursor": 10, "inhibitor": 100, "co-reactant": 100}}, "surfaces": {"W(110)": {"is": "bare W(110)", "work_function_eV": {"r²SCAN+rVV10": 4.99}}, "Si₃N₄": {"is": "amorphous Si₃N₄ with 4.3 NH₂ and 4.3 NH per nm²", "note": "This is one patch of 1.2 nm² of one glass, whose sites differ from each other and from other patches'. Its top has tetrahedra that share an edge, which may be unusually reactive.", "slab's_band_edges_from_the_vacuum_eV": {"r²SCAN+rVV10": {"highest_filled": -4.53, "lowest_empty": -0.76}, "HSE06-D3(BJ)": {"highest_filled": -5.15, "lowest_empty": -0.75}}}}, "precursor_on_the_clean_surfaces": {"W(110)": {"cell": "1.13 nm², 64 atoms before the gas, 3×3 k-points and 570 eV", "doubts": ["Some of these results are doubtful; see the notes after them."], "whole_molecule": {"held_by": "4 bonds between its Mo and the face's W, 3 bonds between its F and the face's W and 1 bond between its O and the face's W", "shortest_distances_Å": {"its Mo to the face's W": 2.69, "its F to the face's W": 2.0, "its O to the face's W": 2.01}, "its_most_stretched_bond": "Mo–F, by 22%", "bader_charge_of_the_bound_molecule_e": -1.71, "binding_energy_eV": {"r²SCAN+rVV10": -4.13, "rev-vdW-DF2": -3.56, "optB88-vdW": -3.6, "spread": "0.57 eV (14%)"}, "vibrations": "calculated", "desorption": {"log10_prefactor_per_second_at_400_C": 17.4, "log10_rate_constant_per_second": {"r²SCAN+rVV10": [-21.2, -12.6, -7.1], "rev-vdW-DF2": [-15.8, -8.3, -3.7], "optB88-vdW": [-16.2, -8.7, -3.9], "spread": [5.4, 4.3, 3.4]}}}, "fastest_reaction_by_r²SCAN+rVV10_at_400_C": {"equation": "MoOF₄ → MoF₄* + O*", "doubts": ["Some of these results are doubtful; see the notes after them."], "sort": "scission of its Mo–O bond", "lengths_at_its_top_Å": {"Mo–O, parting": 2.35}, "bader_charge_of_the_gas's_atoms_at_its_end_e": -2.38, "reaction_energy_eV": {"r²SCAN+rVV10": -5.11, "rev-vdW-DF2": -4.41, "optB88-vdW": -4.43, "spread": "0.70 eV (14%)"}, "vibrations": "calculated", "notes_on_the_results": {"doubts": ["One of its bonds parts where no saddle was located, so its saddle is that of another stage."]}}, "other_reactions": [{"equation": "MoOF₄ → MoOF₃* + F*", "doubts": ["Some of these results are doubtful; see the notes after them."], "r²SCAN+rVV10": {"reaction_energy_eV": -4.86}, "notes_on_the_results": {"doubts": ["Another proposed path, which might be lower, came to nothing in DFT.", "A path with a saddle 0.25 eV lower was passed over, for its poorer product or its other stages."]}}], "notes_on_the_results": {"doubts": ["The bound molecule has a bond far longer than in the gas (Mo–F, by 22%), so it's only loosely called whole.", "One of its paths starts from a minimum at about -4.4 eV in r²SCAN+rVV10, which lies below the bound molecule but wasn't counted as whole. A molecule that settles there is held more firmly, and may face higher barriers, than is given."]}}, "Si₃N₄": {"cell": "1.16 nm², 105 atoms before the gas, 1×1 k-points and 570 eV", "doubts": ["Some of these results are doubtful; see the notes after them."], "whole_molecule": {"held_by": "1 bond between its Mo and the face's N and 1 hydrogen bond between its F and the face's H", "shortest_distances_Å": {"its Mo to the face's N": 2.41, "its F to the face's H": 2.14}, "bader_charge_of_the_bound_molecule_e": -0.18, "binding_energy_eV": {"r²SCAN+rVV10": -1.54, "rev-vdW-DF2": -1.34, "optB88-vdW": -1.53, "HSE06-D3(BJ)": -1.61, "spread": "0.27 eV (18%)"}, "vibrations": "calculated", "desorption": {"log10_prefactor_per_second_at_400_C": 16.9, "log10_rate_constant_per_second": {"r²SCAN+rVV10": [3.4, 6.4, 8.3], "rev-vdW-DF2": [5.3, 7.9, 9.5], "optB88-vdW": [3.5, 6.5, 8.4], "HSE06-D3(BJ)": [2.7, 5.9, 7.9], "spread": [2.6, 2.0, 1.6]}}}, "fastest_reaction_by_r²SCAN+rVV10_at_400_C": {"equation": "N–H* + MoOF₄ → N–MoOF₃* + HF", "sort": "exchange of its F with the face's N–H", "lengths_at_its_top_Å": {"N–H, parting": 4.7, "Mo–F, parting": 4.32, "Mo–N, forming": 1.88}, "reaction_energy_with_the_by_product_in_the_gas_eV": {"r²SCAN+rVV10": -0.35, "rev-vdW-DF2": -0.32, "optB88-vdW": -0.43, "HSE06-D3(BJ)": -0.65, "spread": "0.33 eV (94%)"}, "the_same_with_the_product_settled_to_a_lower_form_which_the_rates_do_not_use_eV": {"r²SCAN+rVV10": -0.56, "rev-vdW-DF2": -0.5, "optB88-vdW": -0.59, "HSE06-D3(BJ)": -0.81, "spread": "0.31 eV (55%)"}, "desorption_barrier_of_the_by_product_eV": {"r²SCAN+rVV10": 0.57, "rev-vdW-DF2": 0.54, "optB88-vdW": 0.57, "HSE06-D3(BJ)": 0.54, "spread": "0.03 eV (5%)"}, "vibrations": "calculated and estimated", "log10_prefactor_per_second_at_400_C": 14.2}, "other_reactions": [{"equation": "MoOF₄ → MoOF₃* + F*, opening one of the face's Si–N bonds", "r²SCAN+rVV10": {"reaction_energy_eV": -1.67}, "notes_on_the_results": {"doubts": ["At 400 °C its product mostly falls back."]}}, {"equation": "MoOF₄ → MoOF₃* + F*", "r²SCAN+rVV10": {"reaction_energy_eV": -2.1}, "notes_on_the_results": {"doubts": ["Bonds other than its own changed too, and the energies include that."]}}, {"equation": "N–H* + MoOF₄ → N–MoF₄(OH)*", "doubts": ["Some of these results are doubtful; see the notes after them."], "r²SCAN+rVV10": {"reaction_energy_eV": -0.33}, "notes_on_the_results": {"doubts": ["At 400 °C its product mostly falls back.", "Its saddle is very loose, or another motion's."]}}], "notes_on_the_results": {"doubts": ["In r²SCAN+rVV10 the bound molecule closes the slab's gap, so part of an electron has probably moved between them, and the binding may depend more than usual on the cell and the functional."]}}}, "inhibitor_on_the_clean_surfaces": {"W(110)": {"cell": "1.13 nm², 64 atoms before the gas, 3×3 k-points and 510 eV", "whole_molecule": {"held_by": "2 bonds between its N and the face's W", "shortest_distances_Å": {"its N to the face's W": 2.38}, "its_most_stretched_bond": "Si–N, by 5%", "bader_charge_of_the_bound_molecule_e": -0.11, "binding_energy_eV": {"r²SCAN+rVV10": -1.95, "rev-vdW-DF2": -1.6, "optB88-vdW": -1.61, "spread": "0.35 eV (18%)"}, "vibrations": "calculated", "desorption": {"log10_prefactor_per_second_at_400_C": 20.6, "log10_rate_constant_per_second": {"r²SCAN+rVV10": [2.9, 6.9, 9.3], "rev-vdW-DF2": [6.2, 9.4, 11.4], "optB88-vdW": [6.1, 9.4, 11.4], "spread": [3.3, 2.5, 2.1]}}}, "fastest_reaction_by_r²SCAN+rVV10_at_400_C": {"equation": "SiMe₂(NMe₂)₂ → C₆H₁₇N₂Si* + H*, by C–H scission", "doubts": ["Some of these results are doubtful; see the notes after them."], "sort": "scission of one of its C–H bonds", "lengths_at_its_top_Å": {"C–H, parting": 1.41}, "bader_charge_of_the_gas's_atoms_at_its_end_e": -0.96, "vibrations": "calculated and estimated", "log10_prefactor_per_second_at_400_C": 12.5, "notes_on_the_results": {"doubts": ["By r²SCAN+rVV10 at 400 °C its H could return within a second, so its rate holds only if that H is carried off."]}}, "other_reactions": [{"equation": "SiMe₂(NMe₂)₂ → SiMe₂(NMe₂)* + NMe₂*", "doubts": ["Some of these results are doubtful; see the notes after them."], "notes_on_the_results": {"doubts": ["On its path the molecule comes near its periodic image, so the values include that contact.", "Its reaction energy is that of a lower form of the product, to which no way was calculated."]}}]}, "Si₃N₄": {"cell": "1.16 nm², 105 atoms before the gas, 1×1 k-points and 510 eV", "whole_molecule": {"held_by": "1 hydrogen bond between its N and the face's H", "shortest_distances_Å": {"its N to the face's H": 2.31}, "bader_charge_of_the_bound_molecule_e": 0.0, "binding_energy_eV": {"r²SCAN+rVV10": -0.75, "rev-vdW-DF2": -0.66, "optB88-vdW": -0.92, "HSE06-D3(BJ)": -0.81, "ωB97M-V": -0.87, "spread": "0.26 eV (35%)"}, "vibrations": "calculated", "desorption": {"log10_rate_constant_per_second": {"r²SCAN+rVV10": [12.0, "at once", "at once"], "rev-vdW-DF2": [12.9, "at once", "at once"], "optB88-vdW": [10.4, 12.1, 13.2], "HSE06-D3(BJ)": [11.5, 12.9, "at once"], "ωB97M-V": [11.0, 12.5, "at once"], "spread": [2.5, null, null]}}}, "fastest_reaction_by_r²SCAN+rVV10_at_400_C": {"equation": "N–H* + SiMe₂(NMe₂)₂ → N–SiMe₂(NMe₂)* + HNMe₂", "sort": "exchange of its NMe₂ with the face's N–H", "lengths_at_its_top_Å": {"N–H, parting": 1.69, "H–N, forming": 1.07, "Si–N, forming": 2.45}, "reaction_energy_with_the_by_product_in_the_gas_eV": {"r²SCAN+rVV10": -0.47, "rev-vdW-DF2": -0.41, "optB88-vdW": -0.56, "HSE06-D3(BJ)": -0.62, "ωB97M-V": -0.55, "spread": "0.21 eV (45%)"}, "desorption_barrier_of_the_by_product_eV": {"r²SCAN+rVV10": 0.43, "rev-vdW-DF2": 0.41, "optB88-vdW": 0.52, "HSE06-D3(BJ)": 0.48, "ωB97M-V": 0.45, "spread": "0.11 eV (26%)"}, "vibrations": "calculated", "log10_prefactor_per_second_at_400_C": 11.3}}}, "inhibitor_layers": {"W(110)": {"form": "a layer of SiC₄H₁₂N and C₂H₆N from SiMe₂(NMe₂)₂, held by Si–W and N–W bonds (SiMe₂(NMe₂)₂ → SiC₄H₁₂N* + C₂H₆N*)", "molecules_in_the_cell": 2, "molecules_per_nm2": 1.3, "height_Å": 4.6, "bonds_to_the_face_of_its_largest_fragment": {"Si–W": {"for_each_molecule": 2.0, "mean_Å": 2.73}, "N–W": {"for_each_molecule": 1.0, "mean_Å": 2.28}}, "share_of_the_face_hidden_from_above": 0.83, "widest_opening_from_above_Å": 2.0, "widest_opening_with_one_missing_Å": 6.2, "energy_of_adding_the_first_eV": {"r²SCAN+rVV10": -3.34, "rev-vdW-DF2": -3.0, "optB88-vdW": -2.93, "spread": "0.41 eV (12%)"}, "loss_by_heat": {"equation": "C₄H₁₂NSi* → CH₃* + C₃H₉NSi*", "doubts": ["Only the scission of one of each molecule's Si–C bonds was searched. Its other bonds may part far sooner.", "Some of these results are doubtful; see the notes after them."], "reaction_energy_eV": {"r²SCAN+rVV10": 0.48, "rev-vdW-DF2": 0.46, "optB88-vdW": 0.49, "spread": "0.03 eV (6%)"}, "vibrations": "calculated and estimated", "log10_rate_of_crossing_its_top_per_molecule_per_second": {"r²SCAN+rVV10": [5.9, 7.4, 8.4], "rev-vdW-DF2": [6.0, 7.5, 8.5], "optB88-vdW": [5.7, 7.3, 8.4], "spread": [0.3, 0.2, 0.1]}, "notes_on_the_results": {"doubts": ["By r²SCAN+rVV10 at 400 °C its product mostly falls back, so its rate of crossing is an upper limit on its decomposing by this path.", "In C₄H₁₂NSi* → CH₃* + C₃H₉NSi* nothing was followed to the gas. Its products lie where the path ended, which may be far above their lowest places. So the molecule may decompose nearly as fast as it crosses that top."]}}}, "Si₃N₄": {"no_layer": "No layer was built, since by r²SCAN+rVV10 the whole molecule leaves within a second even at 100 °C, and no reaction that was found would leave a lasting product within an hour at 1 kPa and up to 400 °C."}}, "precursor_on_a_full_layer": {"W(110)": {"note": "These take the layer as given, though r²SCAN+rVV10 doesn't show it to stay at 250 or 400 or 550 °C.", "cell": "1.48 nm², with 138 atoms in the slab and its layer, 2×2 k-points and a cutoff of 570 eV", "not_searched": ["No further reaction was searched, since in the learned potential the precursor reacts freely with the face itself."], "whole_molecule": {"held_by": "bonding of its O to the face's W", "shortest_distances_Å": {"its O to the face's W": 2.16}, "height_of_its_Mo_above_the_undisturbed_layer's_highest_heavy_atom_Å": 0.4, "bader_charge_of_the_bound_molecule_e": -1.02, "binding_energy_eV": {"r²SCAN+rVV10": -1.73, "rev-vdW-DF2": -1.23, "optB88-vdW": -1.46, "spread": "0.50 eV (29%)"}, "vibrations": "estimated", "desorption": {"log10_prefactor_per_second_at_400_C": 18.5, "log10_rate_constant_per_second": {"r²SCAN+rVV10": [2.3, 5.9, 8.2], "rev-vdW-DF2": [7.2, 9.7, 11.3], "optB88-vdW": [4.9, 8.0, 9.9], "spread": [4.9, 3.8, 3.1]}}}}}, "precursor_on_a_layer_with_one_molecule_missing": {"W(110)": {"note": "These take the layer as given, though r²SCAN+rVV10 doesn't show it to stay at 250 or 400 or 550 °C.", "cell": "1.48 nm², with 111 atoms in the slab and its layer, 2×2 k-points and a cutoff of 570 eV", "not_searched": ["No further reaction was searched, since in the learned potential the precursor reacts freely with the face itself."], "whole_molecule": {"held_by": "bonding of its Mo to the face's W, bonding of its O to the face's W and bonding of its F to the face's W", "shortest_distances_Å": {"its O to the face's W": 2.01, "its Mo to the face's W": 2.66}, "height_of_its_Mo_above_the_undisturbed_layer's_highest_heavy_atom_Å": -1.5, "bader_charge_of_the_bound_molecule_e": -1.89, "binding_energy_eV": {"r²SCAN+rVV10": -4.59, "rev-vdW-DF2": -3.99, "optB88-vdW": -4.08, "spread": "0.60 eV (13%)"}, "vibrations": "estimated", "desorption": {"log10_prefactor_per_second_at_400_C": 18.5, "log10_rate_constant_per_second": {"r²SCAN+rVV10": [-25.2, -15.4, -9.3], "rev-vdW-DF2": [-19.4, -10.9, -5.6], "optB88-vdW": [-20.3, -11.6, -6.1], "spread": [5.8, 4.5, 3.7]}}}, "fastest_reaction_by_r²SCAN+rVV10_at_400_C": {"equation": "MoOF₄ → MoF₄* + O*", "sort": "scission of its Mo–O bond", "lengths_at_its_top_Å": {"Mo–O, parting": 2.38}, "reaction_energy_eV": {"r²SCAN+rVV10": -5.49, "rev-vdW-DF2": -4.69, "optB88-vdW": -4.8, "spread": "0.80 eV (15%)"}, "vibrations": "from the clean face and estimated", "log10_prefactor_per_second_at_400_C": 13.2}, "other_reactions": [{"equation": "MoOF₄ → its products* (Mo–O parted)", "doubts": ["Some of these results are doubtful; see the notes after them."], "r²SCAN+rVV10": {"reaction_energy_eV": -4.36}, "notes_on_the_results": {"doubts": ["No barrier was found.", "At 400 °C its product mostly falls back.", "That nothing hinders its way from the gas is the learned potential's finding alone."]}}]}}, "comparison": {"about": "These are calculated steps on ideal slabs, and no forecast of whether or where a film grows, even where the methods agree. A rule that we built on such steps called 22 of 50 published cases of selective deposition rightly (44%), where always saying “no selectivity” gets 25. What follows comes from the same states as the rates above. The precursor's uptake is how often an empty site gains it for at least a second. Where the bound molecule stays that long, every collision is assumed to count, less any that a calculated saddle before that state turns back. Otherwise it's the collisions times the chance of its likeliest reaction that leaves its central atom there. It has a range where a product can fall back or carry that atom off, or where the whole molecule, if it ignored its neighbours, would fill most sites but leaves within a second, as the further step that uses that state up takes a second or no time. Where r²SCAN+rVV10 has a by-product leave within that second, its calculated exit is the further step, and gives no range. By our own criterion the inhibitor stays where a lone molecule takes the layer's form within 100 s at 100 Pa, and then can't return to the gas within a second. A form that loses an H to a metal, or an acidic one to a bare metallic nitride's N or a metal's adsorbed O (whose hop to the metal is assumed), stays instead unless it's over 0.2 eV uphill in free energy, with that H adsorbed or gone as H₂ at 0.1 Pa, and always where we lack the H's energy. The layer is then taken to be complete, unless heat removes one of its molecules, or takes one over the top of a scission on a metal (other than a β hydrogen's), within a second, which may only thin it, and the precursor then has no rate. Nor has it where a form that wouldn't last crosses such a top, or loses one of two fragments other than H, sooner than it returns to the gas. Otherwise, where no form stays the surface is taken to be clean, though a few molecules may still break there, and where only another form does, whose layer wasn't calculated, the precursor has no rate. A layer is full by our own cut-off on what a further molecule gains, and a missing molecule's site is as it was before the inhibitor came. Further bonds, cross-links and reactions of a molecule's leftover ligands are left out, and only a few sorts of loss were searched. A form that has given off a by-product is assumed not to return, though on a hydroxylated oxide it might, by taking a neighbouring OH's proton.", "the_inhibitor's_fate": {"W(110)": {"note": "These leave out a possible way of decomposing, which wasn't searched.", "r²SCAN+rVV10": ["thins or decomposes", "thins or decomposes", "stays in another form"], "rev-vdW-DF2": ["thins or decomposes", "thins or decomposes", "stays in another form"], "optB88-vdW": ["thins or decomposes", "thins or decomposes", "stays in another form"]}, "Si₃N₄": {"r²SCAN+rVV10": ["reacts too slowly to stay", "reacts too slowly to stay", "reacts too slowly to stay"], "rev-vdW-DF2": ["reacts too slowly to stay", "reacts too slowly to stay", "reacts too slowly to stay"], "optB88-vdW": ["reacts too slowly to stay", "reacts too slowly to stay", "reacts too slowly to stay"], "HSE06-D3(BJ)": ["reacts too slowly to stay", "reacts too slowly to stay", "reacts too slowly to stay"], "ωB97M-V": ["reacts too slowly to stay", "reacts too slowly to stay", "reacts too slowly to stay"]}}, "log10_of_the_precursor's_uptake_on_W(110)_over_that_on_Si₃N₄": {"without the inhibitor": {"r²SCAN+rVV10": [0.0, 0.0, 0.1], "rev-vdW-DF2": [0.0, 0.1, 0.2], "optB88-vdW": [0.0, 0.0, 0.0], "spread": [0.0, 0.1, 0.2]}}, "at_400_C": {"the inhibitor": "By r²SCAN+rVV10, on W(110) the inhibitor thins or decomposes, and on Si₃N₄ it reacts too slowly to stay. On W(110) heat breaks up a better-held molecule of the layer in very roughly 10^-7 s (C₄H₁₂NSi* → CH₃* + C₃H₉NSi*, +0.5 eV), though its fragments may rejoin. What that leaves can differ from the calculated gap.", "without the inhibitor": "By r²SCAN+rVV10, on W(110) the precursor binds by 4.1 eV and stays, and is assumed to be taken up at every collision, which is an upper limit, as any barrier on its way in is left out. On W(110) its bound state already has a bond far longer than in the gas, and so is partly reacted. On Si₃N₄ the precursor is taken up by reacting (N–H* + MoOF₄ → N–MoOF₃* + HF), at about 10^4 s⁻¹. Its calculated uptake is within tenfold on the two by all 3 methods. It's over 1 s⁻¹ on both by all 3 methods."}}, "run_times": {"about": "Measured hours of all the calculations that this pair draws on, most of which other records share. A card is a GPU.", "programs": ["dft", "dft", "PET-MAD-S 1.6.0", "simple-dftd3 1.7"], "r²SCAN+rVV10": {"core_hours": 994.82}, "rev-vdW-DF2": {"core_hours": 149.42}, "optB88-vdW": {"core_hours": 133.49}, "HSE06-D3(BJ)": {"core_hours": 7.02, "card_hours": 0.08}, "ωB97M-V": {"core_hours": 0.09, "card_hours": 0.05}, "searches, and other runs": {"core_hours": 383.67, "card_hours": 0.19}}}